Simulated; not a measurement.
{"formula": "MgOsO4", "space_group": "Cmmm", "property": "spin–orbit splittings at the band edges", "method": {"name": "r²SCAN with spin–orbit coupling", "program": "dft", "known_error": "In our tests on 11 semiconductors with no atom heavier than tellurium, r²SCAN's split-off energies were typically 5% under the measured ones (in Carrier and Wei, arXiv:cond-mat/0403409), while its gaps are usually too narrow, and its spin splittings have had only one test against measurement (Sakano et al., arXiv:1205.3005)."}, "notes": ["The bands, and so the gap, were made self-consistent with spin–orbit coupling, with no atom moved.", "The crystal has an inversion, which with time reversal keeps every level twofold, so no band's spins are split.", "Coordinates of k are in the reciprocal axes of the conventional cell."], "caution": "The crystal's structure or ground state is in some doubt; see the notes after the results.", "structure": {"cell": {"a": 6.386, "b": 6.496, "c": 3.132}, "sites": [["Mg", "2a", 0, 0, 0], ["Os", "2c", 0.5, 0, 0.5], ["O", "4h", 0.2194, 0, 0.5], ["O", "4i", 0, 0.3112, 0]], "relaxed_in": "r²SCAN", "starting_structure": "a calculated one, made by putting other elements into a structure from the Materials Project or the Crystallography Open Database and relaxing it with the learned potential PET-OMat"}, "values": {"r²SCAN_gap_without_the_coupling_eV": 0.45, "r²SCAN_gap_with_the_coupling_eV": 0.54, "valence_top_at": "near k = (0.02, 0.82, 0.22)", "conduction_bottom_at": "near k = (0.01, 0.99, 0.27)", "valence_spin_splitting_meV": 0, "valence_spin_splitting_coefficient_α_eV_Å": 0, "conduction_spin_splitting_meV": 0, "conduction_spin_splitting_coefficient_α_eV_Å": 0}, "ground_state": {"method": "r²SCAN", "program": "dft", "energy_above_hull_meV_per_atom": 5, "magnetic_order": "none"}, "notes_on_the_results": {"notes": ["Without the coupling, neither edge is a threefold level that lies clear of the other bands, so no split-off energy is given.", "The remaining notes are on the crystal's structure and ground state.", "In r²SCAN, a gap as narrow as this crystal's is often half the real one, or less."]}, "run_times": {"this_property": ["r²SCAN+SOC single point with band energies (6 atoms, 216 k-points, with a search for the band edges over many further k-points): 7 s on 16 vCPUs (AMD EPYC)."]}}